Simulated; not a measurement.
{"formula": "SrPO3F", "space_group": "P2_1/c", "property": "infrared spectrum", "method": {"name": "r²SCAN, from the harmonic vibrations at Γ and the Born charges", "program": "dft", "known_error": "In our tests of r²SCAN on 200 measured infrared and Raman lines of 41 crystals, half of the frequencies were within 1.6% and nine in ten within 7%, soft ones worst, but no intensity was compared with a measurement."}, "notes": ["By symmetry, the optical modes are 18Ag + 18Bg, seen in Raman spectra alone; and 17Au + 16Bu, seen in infrared spectra alone.", "Only a few kinds of bond are examined in naming a mode's motion, so it may also stretch others.", "The lines are at their harmonic, transverse frequencies. Stability away from Γ wasn't calculated. Intensities are areas, averaged over directions and for a mole of the formula as it's written. A relative one has the largest as 100, and is null where symmetry forbids the line. Brackets give the direction of the field that is absorbed. Only the main shares of the kinetic energy are given.", "The remaining notes are on the crystal's structure and ground state.", "The gap in r²SCAN is typically 20 to 30% too narrow, by our tests."], "caution": "Some of these results are doubtful; see the notes after them.", "structure": {"cell": {"a": 6.707, "b": 7.118, "c": 8.724, "beta": 128.26}, "sites": [["Sr", "4e", 0.1651, 0.1376, 0.271], ["P", "4e", 0.2839, 0.6451, 0.1799], ["O", "4e", 0.1152, 0.6831, 0.6172], ["O", "4e", 0.1985, 0.0136, 0.741], ["O", "4e", 0.3529, 0.5994, 0.0494], ["F", "4e", 0.4419, 0.2042, 0.1224]], "relaxed_in": "r²SCAN", "starting_structure": "a calculated one from the Materials Cloud three-dimensional crystals database, as copied in the data set Massive Atomic Diversity"}, "values": {"infrared_active_lines": 33, "strongest_line_cm-1": 1122, "its_intensity_km_per_mol": 713, "total_intensity_km_per_mol": 2942, "highest_polar_longitudinal_frequency_cm-1": 1257, "lines": [{"frequency_cm-1": 82, "symmetry": "Ag", "relative_intensity": null, "raman_active": true, "kinetic_energy": "Sr 45%, F 22%, O 21%"}, {"frequency_cm-1": 83, "symmetry": "Au (∥ b)", "relative_intensity": 0, "raman_active": false, "kinetic_energy": "Sr 74%, O 18%"}, {"frequency_cm-1": 89, "symmetry": "Bg", "relative_intensity": null, "raman_active": true, "kinetic_energy": "Sr 77%"}, {"frequency_cm-1": 93, "symmetry": "Bu (⊥ b)", "relative_intensity": 3, "raman_active": false, "kinetic_energy": "Sr 47%, O 38%"}, {"frequency_cm-1": 94, "symmetry": "Ag", "relative_intensity": null, "raman_active": true, "kinetic_energy": "Sr 55%, O 18%, F 17%"}, {"frequency_cm-1": 105, "symmetry": "Au (∥ b)", "relative_intensity": 0, "raman_active": false, "kinetic_energy": "Sr 85%"}, {"frequency_cm-1": 109, "symmetry": "Bg", "relative_intensity": null, "raman_active": true, "kinetic_energy": "O 51%, F 41%", "motion": "turns PO₃F groups"}, {"frequency_cm-1": 112, "symmetry": "Ag", "relative_intensity": null, "raman_active": true, "kinetic_energy": "Sr 58%, O 25%"}, {"frequency_cm-1": 123, "symmetry": "Bg", "relative_intensity": null, "raman_active": true, "kinetic_energy": "Sr 55%, O 20%, F 15%"}, {"frequency_cm-1": 124, "symmetry": "Ag", "relative_intensity": null, "raman_active": true, "kinetic_energy": "O 37%, Sr 34%, F 26%", "motion": "turns PO₃F groups"}, {"frequency_cm-1": 126, "symmetry": "Au (∥ b)", "relative_intensity": 1, "raman_active": false, "kinetic_energy": "O 62%, P 16%, F 16%"}, {"frequency_cm-1": 132, "symmetry": "Bu (⊥ b)", "relative_intensity": 11, "raman_active": false, "kinetic_energy": "O 56%, Sr 29%"}, {"frequency_cm-1": 132, "symmetry": "Bg", "relative_intensity": null, "raman_active": true, "kinetic_energy": "O 75%", "motion": "turns PO₃F groups"}, {"frequency_cm-1": 135, "symmetry": "Bg", "relative_intensity": null, "raman_active": true, "kinetic_energy": "Sr 61%, O 19%"}, {"frequency_cm-1": 137, "symmetry": "Ag", "relative_intensity": null, "raman_active": true, "kinetic_energy": "O 45%, Sr 27%, P 20%", "motion": "shifts PO₃F groups"}, {"frequency_cm-1": 144, "symmetry": "Bu (⊥ b)", "relative_intensity": 3, "raman_active": false, "kinetic_energy": "F 62%, O 19%"}, {"frequency_cm-1": 146, "symmetry": "Ag", "relative_intensity": null, "raman_active": true, "kinetic_energy": "Sr 47%, F 33%, O 17%"}, {"frequency_cm-1": 150, "symmetry": "Au (∥ b)", "relative_intensity": 0, "raman_active": false, "kinetic_energy": "O 53%, F 26%, P 19%", "motion": "shifts PO₃F groups"}, {"frequency_cm-1": 157, "symmetry": "Au (∥ b)", "relative_intensity": 6, "raman_active": false, "kinetic_energy": "F 47%, O 24%, Sr 22%"}, {"frequency_cm-1": 162, "symmetry": "Bg", "relative_intensity": null, "raman_active": true, "kinetic_energy": "F 43%, O 26%, Sr 19%"}, {"frequency_cm-1": 167, "symmetry": "Bu (⊥ b)", "relative_intensity": 11, "raman_active": false, "kinetic_energy": "Sr 44%, F 38%, O 16%"}, {"frequency_cm-1": 167, "symmetry": "Bg", "relative_intensity": null, "raman_active": true, "kinetic_energy": "O 39%, F 23%, P 21%", "motion": "shifts PO₃F groups"}, {"frequency_cm-1": 175, "symmetry": "Ag", "relative_intensity": null, "raman_active": true, "kinetic_energy": "O 45%, P 25%, F 17%", "motion": "shifts PO₃F groups"}, {"frequency_cm-1": 177, "symmetry": "Au (∥ b)", "relative_intensity": 0, "raman_active": false, "kinetic_energy": "O 51%, F 36%", "motion": "turns PO₃F groups"}, {"frequency_cm-1": 185, "symmetry": "Ag", "relative_intensity": null, "raman_active": true, "kinetic_energy": "O 77%", "motion": "turns PO₃F groups"}, {"frequency_cm-1": 187, "symmetry": "Bu (⊥ b)", "relative_intensity": 8, "raman_active": false, "kinetic_energy": "O 59%, P 19%, Sr 17%"}, {"frequency_cm-1": 193, "symmetry": "Bu (⊥ b)", "relative_intensity": 0, "raman_active": false, "kinetic_energy": "O 50%, Sr 41%"}, {"frequency_cm-1": 194, "symmetry": "Au (∥ b)", "relative_intensity": 1, "raman_active": false, "kinetic_energy": "O 56%, F 16%, Sr 16%"}, {"frequency_cm-1": 205, "symmetry": "Bg", "relative_intensity": null, "raman_active": true, "kinetic_energy": "O 39%, Sr 32%, P 20%", "motion": "shifts PO₃F groups"}, {"frequency_cm-1": 207, "symmetry": "Au (∥ b)", "relative_intensity": 13, "raman_active": false, "kinetic_energy": "O 48%, Sr 33%"}, {"frequency_cm-1": 212, "symmetry": "Bu (⊥ b)", "relative_intensity": 8, "raman_active": false, "kinetic_energy": "O 55%, F 25%", "motion": "turns PO₃F groups"}, {"frequency_cm-1": 226, "symmetry": "Bg", "relative_intensity": null, "raman_active": true, "kinetic_energy": "O 64%, Sr 17%"}, {"frequency_cm-1": 231, "symmetry": "Ag", "relative_intensity": null, "raman_active": true, "kinetic_energy": "O 64%"}, {"frequency_cm-1": 360, "symmetry": "Bu (⊥ b)", "relative_intensity": 0, "raman_active": false, "kinetic_energy": "O 77%, F 22%", "motion": "bends PO₃F groups"}, {"frequency_cm-1": 363, "symmetry": "Bg", "relative_intensity": null, "raman_active": true, "kinetic_energy": "O 78%, F 21%", "motion": "bends PO₃F groups"}, {"frequency_cm-1": 370, "symmetry": "Au (∥ b)", "relative_intensity": 0, "raman_active": false, "kinetic_energy": "O 71%, F 25%", "motion": "bends PO₃F groups"}, {"frequency_cm-1": 372, "symmetry": "Ag", "relative_intensity": null, "raman_active": true, "kinetic_energy": "O 72%, F 27%", "motion": "bends PO₃F groups"}, {"frequency_cm-1": 400, "symmetry": "Ag", "relative_intensity": null, "raman_active": true, "kinetic_energy": "O 73%, F 26%", "motion": "bends PO₃F groups"}, {"frequency_cm-1": 411, "symmetry": "Au (∥ b)", "relative_intensity": 0, "raman_active": false, "kinetic_energy": "O 70%, F 26%", "motion": "bends PO₃F groups"}, {"frequency_cm-1": 414, "symmetry": "Bg", "relative_intensity": null, "raman_active": true, "kinetic_energy": "O 71%, F 28%", "motion": "bends PO₃F groups"}, {"frequency_cm-1": 432, "symmetry": "Bu (⊥ b)", "relative_intensity": 0, "raman_active": false, "kinetic_energy": "O 78%, F 20%", "motion": "bends PO₃F groups"}, {"frequency_cm-1": 507, "symmetry": "Au (∥ b)", "relative_intensity": 13, "raman_active": false, "kinetic_energy": "O 70%, P 23%", "motion": "bends PO₃F groups"}, {"frequency_cm-1": 511, "symmetry": "Ag", "relative_intensity": null, "raman_active": true, "kinetic_energy": "O 69%, P 25%", "motion": "bends PO₃F groups"}, {"frequency_cm-1": 515, "symmetry": "Bu (⊥ b)", "relative_intensity": 14, "raman_active": false, "kinetic_energy": "O 62%, F 20%, P 18%", "motion": "bends PO₃F groups"}, {"frequency_cm-1": 524, "symmetry": "Bg", "relative_intensity": null, "raman_active": true, "kinetic_energy": "O 68%, P 17%", "motion": "bends PO₃F groups"}, {"frequency_cm-1": 529, "symmetry": "Ag", "relative_intensity": null, "raman_active": true, "kinetic_energy": "O 65%, P 19%, F 16%", "motion": "bends PO₃F groups"}, {"frequency_cm-1": 533, "symmetry": "Au (∥ b)", "relative_intensity": 0, "raman_active": false, "kinetic_energy": "O 68%, P 16%, F 16%", "motion": "bends PO₃F groups"}, {"frequency_cm-1": 536, "symmetry": "Bu (⊥ b)", "relative_intensity": 2, "raman_active": false, "kinetic_energy": "O 69%, P 22%", "motion": "bends PO₃F groups"}, {"frequency_cm-1": 546, "symmetry": "Bg", "relative_intensity": null, "raman_active": true, "kinetic_energy": "O 63%, F 21%, P 16%", "motion": "bends PO₃F groups"}, {"frequency_cm-1": 554, "symmetry": "Bu (⊥ b)", "relative_intensity": 16, "raman_active": false, "kinetic_energy": "O 64%, P 25%", "motion": "bends PO₃F groups"}, {"frequency_cm-1": 561, "symmetry": "Bg", "relative_intensity": null, "raman_active": true, "kinetic_energy": "O 65%, P 23%", "motion": "bends PO₃F groups"}, {"frequency_cm-1": 563, "symmetry": "Ag", "relative_intensity": null, "raman_active": true, "kinetic_energy": "O 61%, F 19%, P 19%", "motion": "bends PO₃F groups"}, {"frequency_cm-1": 565, "symmetry": "Au (∥ b)", "relative_intensity": 0, "raman_active": false, "kinetic_energy": "O 65%, P 22%", "motion": "bends PO₃F groups"}, {"frequency_cm-1": 728, "symmetry": "Ag", "relative_intensity": null, "raman_active": true, "kinetic_energy": "F 50%, P 45%", "motion": "stretches P–F"}, {"frequency_cm-1": 730, "symmetry": "Au (∥ b)", "relative_intensity": 6, "raman_active": false, "kinetic_energy": "F 55%, P 40%", "motion": "stretches P–F"}, {"frequency_cm-1": 730, "symmetry": "Bu (⊥ b)", "relative_intensity": 53, "raman_active": false, "kinetic_energy": "F 55%, P 41%", "motion": "stretches P–F"}, {"frequency_cm-1": 762, "symmetry": "Bg", "relative_intensity": null, "raman_active": true, "kinetic_energy": "F 47%, P 44%", "motion": "stretches P–F"}, {"frequency_cm-1": 1007, "symmetry": "Bu (⊥ b)", "relative_intensity": 18, "raman_active": false, "kinetic_energy": "O 91%", "motion": "stretches P–O symmetrically"}, {"frequency_cm-1": 1011, "symmetry": "Ag", "relative_intensity": null, "raman_active": true, "kinetic_energy": "O 92%", "motion": "stretches P–O symmetrically"}, {"frequency_cm-1": 1013, "symmetry": "Au (∥ b)", "relative_intensity": 0, "raman_active": false, "kinetic_energy": "O 90%", "motion": "stretches P–O symmetrically"}, {"frequency_cm-1": 1014, "symmetry": "Bg", "relative_intensity": null, "raman_active": true, "kinetic_energy": "O 90%", "motion": "stretches P–O symmetrically"}, {"frequency_cm-1": 1122, "symmetry": "Au (∥ b)", "relative_intensity": 100, "raman_active": false, "kinetic_energy": "O 56%, P 43%", "motion": "stretches P–O antisymmetrically"}, {"frequency_cm-1": 1126, "symmetry": "Ag", "relative_intensity": null, "raman_active": true, "kinetic_energy": "O 57%, P 43%", "motion": "stretches P–O antisymmetrically"}, {"frequency_cm-1": 1129, "symmetry": "Bu (⊥ b)", "relative_intensity": 28, "raman_active": false, "kinetic_energy": "O 56%, P 44%", "motion": "stretches P–O antisymmetrically"}, {"frequency_cm-1": 1159, "symmetry": "Bg", "relative_intensity": null, "raman_active": true, "kinetic_energy": "O 56%, P 44%", "motion": "stretches P–O antisymmetrically"}, {"frequency_cm-1": 1173, "symmetry": "Ag", "relative_intensity": null, "raman_active": true, "kinetic_energy": "O 56%, P 44%", "motion": "stretches P–O antisymmetrically"}, {"frequency_cm-1": 1180, "symmetry": "Bu (⊥ b)", "relative_intensity": 89, "raman_active": false, "kinetic_energy": "O 55%, P 45%", "motion": "stretches P–O antisymmetrically"}, {"frequency_cm-1": 1191, "symmetry": "Au (∥ b)", "relative_intensity": 5, "raman_active": false, "kinetic_energy": "O 55%, P 45%", "motion": "stretches P–O antisymmetrically"}, {"frequency_cm-1": 1199, "symmetry": "Bg", "relative_intensity": null, "raman_active": true, "kinetic_energy": "O 55%, P 45%", "motion": "stretches P–O antisymmetrically"}]}, "ground_state": {"method": "r²SCAN", "program": "dft", "energy_above_hull_meV_per_atom": 0, "magnetic_order": "none"}, "notes_on_the_results": {"notes": ["The second strongest line, at 1180 cm⁻¹, is 89% as strong as the strongest, so a small error could make them change places.", "The Born charges, as means over directions and each element's atoms, are 2.54 for Sr, 3.26 for P, −1.58 for O and −1.07 for F. A line's dipole needn't follow from the mean Born charges, since their principal values run from −2.28 to −1.02 for O and from −1.86 to −0.59 for F."]}, "run_times": {"this_property": ["r²SCAN DFPT Γ-point phonons, permittivity and Born charges with their ground state (24 atoms, 36 k-points, further k-points of its own for the field's response): 53 s on 16 vCPUs (AMD EPYC)."]}}